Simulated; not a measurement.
{"formula": "ZnS", "space_group": "R3m", "property": "Seebeck coefficient against doping and temperature", "of": {"carriers": "electrons"}, "method": {"name": "Boltzmann equation at a constant relaxation time, on HSE06's bands with spin–orbit coupling, as our own script fitted them to its levels and r²SCAN's", "program": "The DFT code and BoltzTraP2 26.3.1", "known_error": "In our only tests with gaps over 1 eV in r²SCAN, on three oxides and TiCoSb, whose gaps reach 2.2 eV, it fell short of all 14 measured coefficients, typically by a third. Our checks add no k-points between the lines that a note describes, so a value can occasionally be off by several times what they show, above all where many bands cross near an edge, as in a supercell."}, "notes": ["Each mass is that of one parabolic band with as many electrons and the same conductivity or Seebeck coefficient.", "The values without an axis are for grains of all orientations side by side.", "While one sign of carrier conducts, the coefficient depends on how the relaxation time changes with energy, and not on its length. The second set of values has scattering in proportion to the density of states, which in doped crystals missed measurements by more, nearly always falling short, and sometimes had the wrong sign.", "The highest power factor is sought among the dopings of 10¹⁷ to 10²¹ per cm³ that give the coefficient the carriers' own sign, and leave the Fermi level within 0.5 eV of the gap.", "Doping only moves the Fermi level in the static crystal's bands, which is crude at 10²¹ per cm³. Phonon drag and polarons are left out, and whether the crystal can be so doped or so heated isn't calculated.", "The remaining notes are on the crystal's structure and ground state.", "The gap in r²SCAN is typically 20 to 30% too narrow, by our tests."], "caution": "Some of these results are doubtful; see the notes after them.", "values": {"net_doping_per_cm3": [1e+18, 1e+19, 1e+20, 1e+21], "seebeck_coefficient_microvolt_per_K": {"300 K": [-291, -118, -31, null], "600 K": [-380, -192, -60, null], "900 K": [-434, -242, -87, null]}, "seebeck_coefficient_with_scattering_by_density_of_states_microvolt_per_K": {"300 K": [-246, -83, -14, null], "600 K": [-331, -147, -29, null], "900 K": [-381, -191, -46, null]}, "seebeck_coefficient_by_axis_microvolt_per_K": {"a": {"300 K": [-291, -118, -31, null], "600 K": [-380, -192, -60, null], "900 K": [-434, -242, -89, null]}, "c": {"300 K": [-291, -118, -31, null], "600 K": [-380, -193, -60, null], "900 K": [-434, -242, -85, null]}}, "conductivity_over_relaxation_time_1e18_per_ohm_m_s": {"300 K": [0.13, 1.3, 11, null], "600 K": [0.13, 1.3, 11, null], "900 K": [0.12, 1.2, 11, null]}, "conductivity_over_relaxation_time_by_axis_1e18_per_ohm_m_s": {"a": {"300 K": [0.13, 1.3, 10, null], "600 K": [0.12, 1.2, 10, null], "900 K": [0.12, 1.2, 10, null]}, "c": {"300 K": [0.14, 1.4, 12, null], "600 K": [0.14, 1.4, 12, null], "900 K": [0.13, 1.3, 11, null]}}, "fermi_level_above_the_conduction_band_bottom_eV": {"300 K": [-0.02, 0.07, 0.34, null], "600 K": [-0.1, 0.04, 0.33, null], "900 K": [-0.2, 0.0, 0.32, null]}, "conductivity_mass_in_electron_masses": {"300 K": [0.21, 0.22, 0.26, null], "600 K": [0.22, 0.22, 0.26, null], "900 K": [0.23, 0.23, 0.27, null]}, "seebeck_mass_in_electron_masses": {"300 K": [0.2, 0.21, 0.22, null], "600 K": [0.21, 0.21, 0.22, null], "900 K": [0.21, 0.21, 0.22, null]}, "highest_power_factor_over_relaxation_time_1e10_W_per_m_K2_s": {"300 K": 1.8, "600 K": 5.0, "900 K": 9.0}, "doping_at_that_power_factor_per_cm3": {"300 K": 8e+18, "600 K": 2e+19, "900 K": 4e+19}, "seebeck_coefficient_at_that_power_factor_microvolt_per_K": {"300 K": -133, "600 K": -136, "900 K": -138}, "gap_of_these_bands_eV": 3.4}, "structure": {"cell": {"a": 3.807, "c": 46.807}, "sites": [["Zn", "3a", 0, 0, 0], ["Zn", "3a", 0, 0, 0.1334], ["Zn", "3a", 0, 0, 0.2667], ["Zn", "3a", 0, 0, 0.4], ["Zn", "3a", 0, 0, 0.5335], ["S", "3a", 0, 0, 0.0499], ["S", "3a", 0, 0, 0.1834], ["S", "3a", 0, 0, 0.3166], ["S", "3a", 0, 0, 0.45], ["S", "3a", 0, 0, 0.5834]], "relaxed_in": "r²SCAN", "starting_structure": "a measured one from the Crystallography Open Database"}, "ground_state": {"method": "r²SCAN", "program": "dft", "energy_above_hull_meV_per_atom": 0, "magnetic_order": "none"}, "notes_on_the_results": {"notes": ["The bands are r²SCAN's, corrected by a fit to HSE06's own levels at 39 k-points. Near the edges the fit misses a point that is left out of it by about 3 meV, on average.", "The bands have a gap of 3.40 eV, against a gap of 2.74 eV in r²SCAN with spin–orbit coupling.", "The sums count the calculated bands' states within 1.2 eV of the band edges, with BoltzTraP2's limit on the Fermi function's argument (fd._FD_XMAX) set to 60. For the second set, our script finds the mean squared velocity at each energy in bins of 0.005 meV, on up to eight randomly shifted k-meshes.", "BoltzTraP2 interpolated the bands from 228 k-points that symmetry leaves distinct, and misses further points near the edges by about 1 meV. The crystal's lattice planes lie up to 15.6 Å apart, so each k-point near a band edge was put on a line of 16 across the zone, at right angles to those planes. As a check, the sums were repeated with lines of half as many, and with a Fourier series that is smoother from one line to the next, each time with other random shifts. That changes the given tables of Seebeck coefficients and conductivities by 2% or less, with a coefficient's size taken as at least 86 μV/K and at most 500.", "A null Seebeck coefficient at one doping is where the Fermi level would lie over 0.5 eV beyond the gap, which wasn't calculated."]}, "run_times": {"this_property": ["r²SCAN+SOC single point with band energies, 5 runs (10 atoms, 64 k-points): from 12 s (bands at 24 k-points) to 3.0 min (bands at 80 k-points) on 16 vCPUs, summing to 6.6 min.", "r²SCAN+SOC single point with band energies, 3 runs (10 atoms, 64 k-points): from 18 s (bands at 3 k-points) to 44 s (bands at 4 k-points) on 4 vCPUs, summing to 81 s.", "Gaussian-process model of a hybrid's correction to the bands, 3 runs: 2 s each on 4 vCPUs, summing to 6 s.", "HSE06+SOC single point with band energies, 2 runs (10 atoms, 25 k-points, light settings): 2.9 min (bands at 15 k-points) and 5.5 min (bands at 19 k-points) on 16 vCPUs.", "BoltzTraP2, band interpolation and Boltzmann transport, 3 runs (10 atoms, 32 bands): from 62 s (228 irreducible k-points) to 82 s (136 irreducible k-points) on 4 vCPUs (AMD EPYC), summing to 3.6 min.", "Together these used 4.3 vCPU-hours."]}}